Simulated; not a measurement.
{"formula": "YZrMn4Ge4", "space_group": "P4/mmm", "property": "altermagnetism and spin splitting", "method": {"name": "r²SCAN", "program": "The DFT code and BoltzTraP2 26.3.1", "known_error": "Its classing of a given order agreed with a second analysis for all 137 antiferromagnets in our tests, and r²SCAN overstated the largest splitting by 40% in the one metal that we set against photoemission (Yang et al., arXiv:2405.12575)."}, "notes": ["In the calculated order, spins are opposed in all of the Mn–Mn pairs at 2.80 Å and in none at 3.96 Å. The real crystal's pattern can be another.", "The remaining notes are on the crystal's structure and ground state.", "r²SCAN can give a metal moments that are too large, or that the real one lacks, and can choose the wrong order.", "r²SCAN's large moments on Mn made several metals' volumes over 5% too large in our tests."], "structure": {"cell": {"a": 3.956, "c": 11.007}, "sites": [["Y", "1a", 0, 0, 0], ["Zr", "1d", 0.5, 0.5, 0.5], ["Mn", "4i", 0, 0.5, 0.2549], ["Ge", "2g", 0, 0, 0.3903], ["Ge", "2h", 0.5, 0.5, 0.1161]], "relaxed_in": "r²SCAN", "starting_structure": "a calculated one, made by putting other elements into a structure from the Materials Project or the Crystallography Open Database and relaxing it with the learned potential PET-OMat"}, "values": {"is_altermagnet": true, "largest_spin_moment_within_a_sphere_μB": 3.41, "wave_type": "d", "mean_splitting_in_the_top_1_eV_of_filled_states_eV": 0.126, "mean_splitting_in_the_bottom_1_eV_of_empty_states_eV": 0.15, "largest_splitting_in_those_filled_states_eV": 0.504, "largest_spin_polarisation_of_a_current_percent": 15, "is_clearly_below_other_sorts_of_order": null, "best_other_order_less_best_altermagnet_meV_per_magnetic_atom": 9.6}, "ground_state": {"method": "r²SCAN", "program": "dft", "energy_above_hull_meV_per_atom": 58, "magnetic_order": "antiferromagnetic"}, "notes_on_the_results": {"notes": ["It is an altermagnet, of d-wave type. No translation or inversion takes one spin's atoms to the other's, but a fourfold rotation does. So the two spins' bands are split, with a sign that changes across two surfaces through Γ. Of the orders that were searched, the best that isn't an altermagnet lies 11 meV per Mn higher. An order that alternates from cell to cell is no altermagnet. For each of the 5 distinct ways to double the cell, the one that is most like this order was also run, with no atom moved from this order's own relaxed structure. The lowest of those, which alternates across the (101) planes, lies 9.6 meV per Mn higher. The energy that is given for the best other order counts the lowest of the doubled cells too.", "The splittings leave out spin–orbit coupling, and are between each band and the same band of the other spin at its k-point. A mean splitting is over a mesh of 1,009 k-points that is skewed to keep off the planes where symmetry allows no splitting. The largest splitting found in the top 1 eV of the filled states is 0.50 eV, between −0.92 and −0.41 eV from the Fermi level, at R. Bands are paired in order of energy, which understates a splitting where they cross. By BoltzTraP2, at 300 K and with one relaxation time for both spins, a current is polarised by up to 15%, one way along [0 1 0] and the other way along [1 0 0]."]}, "run_times": {"this_property": ["r²SCAN single point with band energies (10 atoms, 648 k-points, bands at 504 k-points, spin-polarised): 34 s on 16 vCPUs (AMD EPYC).", "BoltzTraP2, band interpolation and Boltzmann transport for one spin (10 atoms, 7 bands, 219 irreducible k-points): 2 s on 16 vCPUs (AMD EPYC).", "r²SCAN single point (10 atoms, 256 k-points, spin-polarised): 28 s on 4 vCPUs (AMD EPYC).", "r²SCAN single point, 5 runs (20 atoms, 128 k-points, spin-polarised): 16 to 37 s each on 16 vCPUs (AMD EPYC), summing to 2.4 min.", "Together these used 50 vCPU-minutes."]}}